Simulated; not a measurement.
{"material": "amorphous Ge₃₅Sb₁₆Se₄₉", "family": "selector and phase-change alloys", "design": {"base": "Se", "second": "Sb", "second_percent": 16, "third": "Ge", "third_percent": 35, "fourth": null, "fourth_percent": 0}, "nominal_atomic_percent": {"Ge": 35.0, "Sb": 16.0, "Se": 49.0}, "method": "One cell of this glass, which learned potentials quenched from the melt and DFT then relaxed. One cell's values scatter about the glass's. The melts were cooled under a load, which was chosen to bring six trial glasses near their measured densities. So fast a quench leaves more disorder than a real glass has, and the composition may really crystallise or unmix. VASP then calculated the cells in r²SCAN+rVV10 at one k-point, without spin. A cell counts as relaxed if no force is over 0.15 eV/Å. A learned potential proposes how the ions follow a strain or a field, and directions in which it slides are pinned. That can leave one cell's modulus a fifth too high. The moduli are Voigt's averages, an upper bound. Neighbours are counted within 0.4 Å of the sum of their covalent radii but not across four-membered rings, and their means are over the atoms. The mean bond length averages each kind of bond's median. The formation energy is from the elements' crystals and molecules, whose runs had their own cutoff and k-meshes, with no correction. The electrons' responses are plain r²SCAN's. The spectrum is of independent electrons on a finer mesh, with the empty bands raised by HSE06's shift. Tauc's line is fitted where α is 100,000 to 400,000 per cm. The index is at 1550 nm, from that spectrum alone. The index leaves out the defects' absorption, below the Tauc gap or under 0.25 eV in r²SCAN. From that cut up to the foot of the range of Tauc's fit, or to 0.2 eV above the cut if that is higher, ε₂ is capped by a curve of Tauc's form, (1 − cut/E)², which is scaled to meet the spectrum there, so that ε₂ falls to zero with no step. That shape is a choice. The cut, and the share of ε₂ that the cap keeps, are the whole glass's. A nearly gapless cell's index can be a fifth from the others'.", "check_against_measurements": {"summary": "Against measurements on chalcogenide films and glasses, this method's mean error, and its root-mean-square error in a change, were: density 3% low and 4% (32 cases, and 1 with no value); Young's modulus 14% low and 20% (32 cases); index 7% high and 11% (18 cases); dielectric constant κ 4% high and 24% (8 cases, and 2 with no value); Tauc gap 22% low and 29% (27 cases). Over amorphous materials of all sorts, they were 1% high and 2% for 50 bond lengths, and 1% high and 13% for 53 coordination numbers. Between like materials the Tauc gap did no better than predicting no change. There were too few cases to judge dielectric constant κ. No formation energy or thermal conductivity was compared. The check didn't have the cap on the spectrum, so the errors with that are untested.", "properties": {"density": {"bar": "met", "least_change_taken_as_resolved": "10%"}, "Young's modulus": {"bar": "missed, with an error in a change of 20%, against a bar of 13% and 44% for predicting no change", "least_change_taken_as_resolved": "22%"}, "refractive index": {"bar": "missed, with an error in a change of 11%, against a bar of 3.5% and 22% for predicting no change", "least_change_taken_as_resolved": "13%"}, "mean bond length": {"bar": "missed, with an error in a change of 2.7% among films, against a bar of 2% and 22% for predicting no change", "least_change_taken_as_resolved": "4%"}, "mean coordination number": {"bar": "missed, with an error in a change of 13% (15% among films), against a bar of 10% and 69% for predicting no change", "least_change_taken_as_resolved": "17%"}}, "failed": {"Tauc gap, between like materials": "an error in a change of 29%, against a bar of 9% and 24% for predicting no change"}}, "atoms_in_the_cell": {"Ge": 35, "Sb": 16, "Se": 49}, "density_g_per_cm3": 4.93, "youngs_modulus_gpa": null, "mean_coordination": 2.9, "mean_bond_length_angstrom": 2.536, "formation_energy_ev_per_atom": -0.119, "refractive_index": 3.557, "tauc_gap_ev": 0.784, "bulk_modulus_gpa": null, "shear_modulus_gpa": null, "hse06_gap_between_levels_at_gamma_ev": 0.749, "failures": ["It gave no response to a field. Its ε∞ was very uneven or far too large, as a level in the gap can make it, and is left out."], "structure_from_the_learned_potential": {"cubic_cell_side_angstrom": 14.079, "positions_angstrom": {"Ge": [[4.686, 4.139, 6.769], [0.494, 2.971, 6.668], [5.332, 7.021, 11.576], [13.465, 6.0, 4.716], [5.658, 10.896, 8.545], [5.849, 4.611, 14.03], [9.249, 1.024, 12.117], [5.067, 12.334, 0.761], [8.13, 12.124, 5.972], [2.973, 6.589, 0.001], [3.767, 4.171, 2.818], [8.652, 5.66, 10.944], [8.276, 8.532, 6.632], [13.83, 11.549, 5.614], [12.377, 2.923, 12.157], [1.506, 0.94, 11.471], [0.075, 9.851, 0.448], [3.453, 5.564, 8.454], [9.292, 2.53, 2.916], [1.682, 6.612, 5.686], [13.286, 7.975, 13.197], [10.685, 8.641, 5.748], [7.67, 1.608, 6.271], [7.246, 13.035, 3.514], [6.142, 10.826, 11.082], [2.217, 3.299, 11.646], [10.886, 7.821, 12.815], [12.46, 10.706, 11.498], [8.135, 4.17, 12.948], [3.328, 4.06, 13.699], [10.58, 3.477, 13.886], [10.1, 7.944, 2.5], [8.3, 12.246, 14.022], [0.703, 0.821, 9.113], [11.147, 1.495, 5.845]], "Sb": [[2.933, 13.397, 4.274], [14.065, 4.752, 11.083], [2.298, 9.968, 2.981], [2.59, 12.559, 12.09], [13.301, 0.927, 2.843], [0.052, 12.439, 8.416], [2.814, 8.401, 9.175], [13.472, 9.885, 3.001], [6.401, 7.025, 3.581], [6.309, 2.603, 8.357], [13.027, 3.343, 4.448], [8.903, 10.439, 2.853], [6.845, 6.793, 8.178], [4.464, 0.417, 8.992], [12.798, 7.352, 8.342], [12.689, 7.175, 2.447]], "Se": [[2.233, 11.326, 5.72], [6.686, 9.242, 4.963], [13.496, 11.814, 13.336], [5.634, 7.036, 0.027], [6.334, 1.043, 4.398], [1.143, 5.135, 7.684], [11.151, 4.083, 2.065], [7.209, 2.18, 11.969], [3.288, 3.291, 4.977], [7.022, 13.991, 0.988], [11.717, 5.914, 6.384], [5.292, 12.856, 7.178], [5.095, 13.13, 11.464], [9.341, 3.217, 5.493], [4.197, 9.253, 11.463], [10.769, 0.488, 3.528], [6.479, 5.392, 5.742], [0.068, 5.816, 13.54], [10.276, 9.844, 11.752], [13.718, 1.062, 12.956], [1.759, 12.428, 2.172], [9.151, 14.014, 7.164], [10.732, 2.061, 10.58], [2.129, 11.504, 9.661], [9.253, 7.23, 0.315], [13.919, 8.851, 11.03], [11.314, 9.395, 8.005], [6.73, 10.496, 0.145], [10.262, 11.186, 4.98], [5.072, 11.847, 3.297], [8.889, 6.313, 3.756], [3.997, 3.947, 10.189], [8.773, 5.059, 8.645], [8.076, 10.569, 7.997], [10.311, 11.69, 1.051], [10.979, 6.115, 11.167], [7.604, 7.859, 10.86], [2.822, 6.334, 2.466], [6.113, 4.071, 2.296], [4.555, 9.045, 7.395], [0.674, 8.528, 6.943], [2.276, 1.431, 7.407], [13.087, 2.375, 8.491], [10.204, 1.139, 0.195], [2.42, 9.527, 0.325], [12.095, 12.485, 9.988], [0.053, 14.043, 5.106], [2.721, 2.587, 1.407], [8.808, 12.81, 11.734]]}}, "structure_relaxed_by_dft": {"cubic_cell_side_angstrom": 14.121, "positions_angstrom": {"Ge": [[4.627, 4.231, 6.666], [0.659, 2.93, 6.6], [5.302, 6.994, 11.497], [13.569, 6.004, 4.741], [5.666, 10.985, 8.722], [5.802, 4.546, 13.954], [9.265, 1.011, 12.122], [5.013, 12.355, 0.786], [8.078, 12.169, 6.04], [2.919, 6.592, 13.989], [3.677, 4.196, 2.721], [8.641, 5.666, 10.938], [8.314, 8.554, 6.694], [13.932, 11.676, 5.564], [12.357, 2.89, 12.162], [1.48, 0.898, 11.459], [0.074, 9.814, 0.466], [3.492, 5.649, 8.467], [9.362, 2.602, 2.966], [1.759, 6.647, 5.631], [13.341, 7.933, 13.226], [10.718, 8.7, 5.778], [7.751, 1.651, 6.298], [7.321, 13.124, 3.476], [6.076, 10.808, 11.31], [2.193, 3.26, 11.588], [10.93, 7.819, 12.842], [12.448, 10.729, 11.579], [8.101, 4.105, 12.912], [3.285, 4.048, 13.654], [10.622, 3.593, 13.928], [10.171, 7.969, 2.537], [8.28, 12.301, 14.087], [0.715, 0.764, 9.099], [11.257, 1.491, 5.937]], "Sb": [[3.11, 13.45, 4.331], [14.04, 4.65, 11.01], [2.305, 10.063, 2.995], [2.431, 12.509, 12.111], [13.359, 0.959, 2.929], [14.119, 12.388, 8.455], [2.752, 8.504, 9.21], [13.497, 9.888, 3.042], [6.441, 7.019, 3.594], [6.29, 2.773, 8.25], [12.969, 3.381, 4.479], [8.9, 10.439, 2.889], [6.843, 6.79, 8.162], [4.597, 0.616, 9.124], [12.94, 7.425, 8.333], [12.767, 7.169, 2.472]], "Se": [[2.294, 11.423, 5.77], [6.695, 9.216, 5.014], [13.416, 11.796, 13.481], [5.593, 6.982, 14.012], [6.395, 1.051, 4.45], [1.213, 5.156, 7.615], [11.336, 4.007, 2.182], [7.195, 2.126, 11.862], [3.291, 3.249, 4.886], [6.967, 14.051, 0.982], [11.814, 5.985, 6.42], [5.43, 13.002, 7.375], [4.968, 13.0, 11.865], [9.434, 3.238, 5.525], [4.134, 9.22, 11.521], [10.825, 0.508, 3.577], [6.532, 5.338, 5.681], [14.119, 5.713, 13.511], [10.269, 9.841, 11.802], [13.781, 1.103, 13.009], [1.793, 12.55, 2.266], [9.166, 14.066, 7.225], [10.775, 1.931, 10.535], [2.202, 11.565, 9.597], [9.366, 7.166, 0.339], [13.98, 8.937, 11.086], [11.434, 9.477, 8.019], [6.729, 10.518, 0.205], [10.247, 11.195, 5.03], [5.138, 11.895, 3.464], [8.934, 6.284, 3.716], [4.03, 3.995, 10.215], [8.815, 5.073, 8.627], [8.08, 10.601, 8.076], [10.285, 11.751, 1.103], [10.976, 6.17, 11.119], [7.566, 7.882, 10.748], [2.76, 6.37, 2.35], [6.022, 4.053, 2.211], [4.591, 9.111, 7.518], [0.756, 8.574, 6.882], [2.496, 1.298, 7.549], [13.313, 2.515, 8.577], [10.212, 1.196, 0.153], [2.439, 9.645, 0.354], [12.166, 12.583, 10.143], [0.017, 0.055, 5.221], [2.598, 2.61, 1.327], [8.766, 12.819, 11.786]]}}, "notes_on_the_results": {"why_null": "Values of youngs_modulus_gpa, bulk_modulus_gpa and shear_modulus_gpa that aren't known to be sound are left out."}, "run_times": ["melt and quench on a learned NEP in LAMMPS, and an anneal on PET-MAD-S 1.6, 6 runs (100 atoms): 1,960 to 2,029 s each on 4 vCPUs (AMD EPYC).", "r²SCAN+rVV10 relaxation in VASP, 6 runs (100 atoms): 425 to 1,549 s each on 16 vCPUs (AMD EPYC, Intel Xeon).", "r²SCAN response to a field in VASP, 4 runs (100 atoms): 2,397 to 3,799 s each on 16 vCPUs (AMD EPYC).", "r²SCAN+rVV10 force constants in VASP, 4 runs (100 atoms): 530 to 875 s each on 16 vCPUs (AMD EPYC).", "r²SCAN+rVV10 elastic constants in VASP, 6 runs (100 atoms): 882 to 1,385 s each on 16 vCPUs (AMD EPYC, Intel Xeon).", "HSE06 levels in VASP, 4 runs (100 atoms): 187 to 268 s each on 16 vCPUs (AMD EPYC).", "r²SCAN optical spectrum in VASP, 4 runs (100 atoms): 380 to 722 s each on 16 vCPUs (AMD EPYC)."]}